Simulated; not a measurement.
{"material": "KNbO₃/YScO₃ on SrTiO₃(001)", "family": "junctions of perovskite oxides", "design": {"substrate": "SrTiO3", "face": "001", "first": "KNbO3", "second": "YScO3"}, "junction": "KNbO₃/YScO₃ on SrTiO₃(001)", "structure": "perovskite", "substrate": "SrTiO₃", "face": "(001)", "method": {"program": "dft", "version": "0.2.0 for most permittivities and relaxations of superlattices", "settings": "PAW at 520 eV. Each layer is relaxed in r²SCAN as a strained bulk crystal. Its band edges are those of a dielectric-dependent hybrid, which is PBE0 with its share of exact exchange set once to the inverse of the layer's electronic permittivity in r²SCAN. r²SCAN adds the shifts from a finer k-mesh and from spin–orbit coupling. The potentials at the atoms of an r²SCAN superlattice line up the two layers, whose middles are held while the interfaces relax, and the barriers are the mean of its two interfaces'."}, "check_against_measurements": {"summary": "The barrier for holes was compared with five measured junctions (Schafranek et al., 2011; Treske et al., 2015; Baniecki et al., 2017; Kim et al., 2019; Hoffmann et al., 2026), which are too few for a verdict. Two of the five are photoemission values that their authors think 0.3 and 0.4 eV too small, and two more junctions were left out since laboratories disagree. Its mean error was 0.58 eV in a value, more than the measured values' mean size of 0.34 eV, and 0.43 eV in a change between two junctions, which beats predicting no change (0.73 eV) only through one of the five. Two barriers calculated as 1.1 eV were measured as 0.16 and 0.30 eV, and one calculated as −0.54 eV as 0.15 eV. HSE06, which hadn't been chosen beforehand, did better on the same five, with 0.37 eV in a value and 0.16 eV in a change. The barrier for electrons did worse than predicting no change, with a mean error of 1.2 eV on six junctions, whose values were derived from valence offsets and gaps, or from tunnelling fits that their authors call underestimates (Kim et al., 2017 and 2019; Cho et al., 2021). Alloys and the gaps are unchecked.", "properties": {"barrier for holes": {"bar": "missed, with too few cases, an error in a change of 0.43 eV, against a bar of 0.35 and 0.73 for predicting no change, and an error in a value of 0.58 eV, against a bar of 0.17", "least_change_taken_as_resolved": "0.75 eV"}}, "failed": {"barrier for electrons": "an error in a change of 0.83 eV, against a bar of 0.13 and 0.27 for predicting no change"}}, "warnings": "An alloy is one small ordered cell, the interfaces are undoped, and the atoms don't vibrate. Whether a layer could be grown, or would relax its strain, separate or take another structure, is untested. Each bulk layer keeps a centre of inversion, so a ferroelectric is calculated unpolarised. The superlattice's free planes can polarise. In five junctions with a titanate, barring their moves in the plane changed the r²SCAN line-up by up to 0.05 eV. Relaxed in the DFT code's r²SCAN, eleven alloys' lattice constants lay from 0.1% below to 0.8% above the interpolated ones, so an alloy's strains can be out by that much. Two B cations in equal amounts are in rock-salt order, whose gap may be far from a random alloy's. The layers share an AO plane at one interface and a BO₂ plane at the other, and the barriers are the mean of the two. Those planes leave no charge even where the cations' valences differ, so any electron gas is left out.", "definitions": "The barrier for electrons is the second layer's conduction edge less the first's, and that for holes is the first's valence edge less the second's. Of the four methods, the last is the result, and the only one that the check against measurements speaks of. The substrate only sets the lattice in the plane. Strain is positive under tension, against a lattice that in an alloy is interpolated linearly between calculated ones.", "barriers_from_the_first_layer_into_the_second_eV": {"r²SCAN": {"electrons": 3.257, "holes": -0.244}, "HSE06": {"electrons": 3.63, "holes": -0.231}, "dielectric-dependent hybrid": {"electrons": 3.743, "holes": 0.073}, "that hybrid with spin–orbit coupling": {"electrons": 3.781, "holes": 0.071}}, "calculated_alignment": "between straddling and staggered, as one barrier is under 0.1 eV", "layers": [{"material": "KNbO₃", "is_an_ordered_model_of_an_alloy": false, "strains_along_the_cell_vectors_in_the_plane_percent": [-2.26, -2.26], "principal_strains_in_the_plane_percent": [-2.26, -2.26], "strain_along_the_growth_percent": 0.91, "mean_bonds_A": {"Nb–O": 1.974}, "mean_B_O_B_angles_degrees": {"in the plane": 179.7, "across the plane": 179.9}, "electronic_permittivity_r2scan": 5.63, "share_of_exact_exchange": 0.178, "orbitals_of_the_edges_r2scan": {"valence": {"O 2p": 0.999}, "conduction": {"Nb 4d": 1.0}}, "gap_eV": {"r²SCAN": 2.002, "HSE06": 2.894, "dielectric-dependent hybrid": 3.028, "that hybrid with spin–orbit coupling": 2.983}, "structure_before_relaxing_A": {"symbols": ["O", "O", "O", "O", "O", "O", "O", "O", "O", "O", "O", "O", "Nb", "Nb", "Nb", "Nb", "K", "K", "K", "K"], "cell": [[5.524, 0.0, 0.0], [0.0, 5.524, 0.0], [0.0, 0.0, 8.102603]], "positions": [[1.2429, 1.5191, -0.202594], [4.0049, 1.2429, 0.202594], [1.5191, 4.2811, -0.202594], [4.2811, 4.0049, 0.202594], [0.276161, 0.0, 2.025651], [2.485839, 2.762, 2.025651], [1.2429, 1.5191, 4.253895], [4.0049, 1.2429, 3.848708], [1.5191, 4.2811, 4.253895], [4.2811, 4.0049, 3.848708], [-0.276161, 0.0, 6.076952], [3.038161, 2.762, 6.076952], [0.0, 0.0, 0.0], [2.762, 2.762, 0.0], [0.0, 0.0, 4.051302], [2.762, 2.762, 4.051302], [2.762, 0.0, 2.025651], [0.0, 2.762, 2.025651], [2.762, 0.0, 6.076952], [0.0, 2.762, 6.076952]]}, "structure_after_relaxing_A": {"symbols": ["O", "O", "O", "O", "O", "O", "O", "O", "O", "O", "O", "O", "Nb", "Nb", "Nb", "Nb", "K", "K", "K", "K"], "cell": [[5.524, 0.0, 0.0], [0.0, 5.524, 0.0], [0.0, 0.0, 8.064634]], "positions": [[1.378053, 1.383935, 8.0637], [4.140053, 1.378065, 0.000934], [1.383947, 4.145935, 8.0637], [4.145947, 4.140065, 0.000934], [0.001094, 0.00026, 2.016159], [2.760906, 2.76226, 2.016159], [1.378053, 1.383935, 4.033251], [4.140053, 1.378065, 4.031383], [1.383947, 4.145935, 4.033251], [4.145947, 4.140065, 4.031383], [5.522906, -0.00026, 6.048476], [2.763094, 2.76174, 6.048476], [0.0, -0.0, 0.0], [2.762, 2.762, 0.0], [0.0, -0.0, 4.032317], [2.762, 2.762, 4.032317], [2.762119, 2.6e-05, 2.016159], [-0.000119, 2.762026, 2.016159], [2.761881, -2.6e-05, 6.048476], [0.000119, 2.761974, 6.048476]]}}, {"material": "YScO₃", "is_an_ordered_model_of_an_alloy": false, "strains_along_the_cell_vectors_in_the_plane_percent": [-0.9, -0.9], "principal_strains_in_the_plane_percent": [-0.9, -0.9], "strain_along_the_growth_percent": 1.2, "mean_bonds_A": {"Sc–O": 2.094}, "mean_B_O_B_angles_degrees": {"in the plane": 141.0, "across the plane": 137.8}, "electronic_permittivity_r2scan": 4.34, "share_of_exact_exchange": 0.23, "orbitals_of_the_edges_r2scan": {"valence": {"O 2p": 0.965, "Y 4p": 0.006, "Y 4d": 0.026}, "conduction": {"O 2p": 0.058, "Sc 3d": 0.841, "Y 4d": 0.101}}, "gap_eV": {"r²SCAN": 5.015, "HSE06": 6.294, "dielectric-dependent hybrid": 6.843, "that hybrid with spin–orbit coupling": 6.835}, "structure_before_relaxing_A": {"symbols": ["O", "O", "O", "O", "O", "O", "O", "O", "O", "O", "O", "O", "Sc", "Sc", "Sc", "Sc", "Y", "Y", "Y", "Y"], "cell": [[5.524, 0.0, 0.0], [0.0, 5.524, 0.0], [0.0, 0.0, 7.925734]], "positions": [[1.2429, 1.5191, -0.198139], [4.0049, 1.2429, 0.198139], [1.5191, 4.2811, -0.198139], [4.2811, 4.0049, 0.198139], [0.276206, 0.0, 1.981434], [2.485794, 2.762, 1.981434], [1.2429, 1.5191, 4.161006], [4.0049, 1.2429, 3.764728], [1.5191, 4.2811, 4.161006], [4.2811, 4.0049, 3.764728], [-0.276206, 0.0, 5.944301], [3.038206, 2.762, 5.944301], [0.0, 0.0, 0.0], [2.762, 2.762, 0.0], [0.0, 0.0, 3.962867], [2.762, 2.762, 3.962867], [2.762, 0.0, 1.981434], [0.0, 2.762, 1.981434], [2.762, 0.0, 5.944301], [0.0, 2.762, 5.944301]]}, "structure_after_relaxing_A": {"symbols": ["O", "O", "O", "O", "O", "O", "O", "O", "O", "O", "O", "O", "Sc", "Sc", "Sc", "Sc", "Y", "Y", "Y", "Y"], "cell": [[5.524, 0.0, 0.0], [0.0, 5.524, 0.0], [0.0, 0.0, 7.977825]], "positions": [[1.083969, 1.679674, 7.428888], [3.845969, 1.082326, 0.548937], [1.678031, 4.441674, 7.428888], [4.440031, 3.844326, 0.548937], [0.709903, 0.29932, 1.994456], [2.052097, 3.06132, 1.994456], [1.083969, 1.679674, 4.537849], [3.845969, 1.082326, 3.439976], [1.678031, 4.441674, 4.537849], [4.440031, 3.844326, 3.439976], [4.814097, -0.29932, 5.983369], [3.471903, 2.46268, 5.983369], [-0.0, 0.0, 0.0], [2.762, 2.762, 0.0], [0.0, -0.0, 3.988913], [2.762, 2.762, 3.988913], [2.865009, -0.308366, 1.994456], [-0.103009, 2.453634, 1.994456], [2.658991, 0.308366, 5.983369], [0.103009, 3.070366, 5.983369]]}}], "superlattice": {"thicknesses_A": {"KNbO₃": 22.2, "YScO₃": 25.9}, "atoms_held": [1, 3, 6, 8, 11, 14, 17, 20, 23, 26, 29, 31, 34, 36, 39, 42, 45, 48, 51, 53, 56, 59, 63, 66, 70, 73, 76, 79, 82, 85, 89, 92, 95, 98, 102, 105, 108, 111, 115, 118], "structure_before_relaxing_A": {"symbols": ["O", "O", "O", "O", "O", "O", "O", "O", "O", "O", "O", "O", "O", "O", "O", "O", "O", "O", "O", "O", "O", "O", "O", "O", "O", "O", "O", "O", "O", "O", "O", "O", "O", "Nb", "Nb", "Nb", "Nb", "Nb", "Nb", "Nb", "Nb", "Nb", "Nb", "Nb", "K", "K", "K", "K", "K", "K", "K", "K", "K", "K", "K", "O", "O", "O", "O", "O", "O", "O", "O", "O", "O", "O", "O", "O", "O", "O", "O", "O", "O", "O", "O", "O", "O", "O", "O", "O", "O", "O", "O", "O", "O", "O", "O", "O", "O", "O", "O", "O", "O", "O", "Sc", "Sc", "Sc", "Sc", "Sc", "Sc", "Sc", "Sc", "Sc", "Sc", "Sc", "Sc", "Sc", "Y", "Y", "Y", "Y", "Y", "Y", "Y", "Y", "Y", "Y", "Y", "Y", "Y"], "cell": [[5.524, 0.0, 0.0], [0.0, 5.524, 0.0], [0.0, 0.0, 48.105675]], "positions": [[1.378053, 1.383935, 48.104741], [1.378053, 1.383935, 8.0637], [1.378053, 1.383935, 16.128334], [4.140053, 1.378065, 8.065568], [4.140053, 1.378065, 16.130202], [1.383947, 4.145935, 48.104741], [1.383947, 4.145935, 8.0637], [1.383947, 4.145935, 16.128334], [4.145947, 4.140065, 8.065568], [4.145947, 4.140065, 16.130202], [0.001094, 0.00026, 2.016159], [0.001094, 0.00026, 10.080793], [0.001094, 0.00026, 18.145427], [2.760906, 2.76226, 2.016159], [2.760906, 2.76226, 10.080793], [2.760906, 2.76226, 18.145427], [1.378053, 1.383935, 4.033251], [1.378053, 1.383935, 12.097885], [1.378053, 1.383935, 20.162519], [4.140053, 1.378065, 4.031383], [4.140053, 1.378065, 12.096017], [4.140053, 1.378065, 20.160651], [1.383947, 4.145935, 4.033251], [1.383947, 4.145935, 12.097885], [1.383947, 4.145935, 20.162519], [4.145947, 4.140065, 4.031383], [4.145947, 4.140065, 12.096017], [4.145947, 4.140065, 20.160651], [5.522906, 5.52374, 6.048476], [5.522906, 5.52374, 14.11311], [2.763094, 2.76174, 6.048476], [2.763094, 2.76174, 14.11311], [2.763094, 2.76174, 22.177744], [0.0, 0.0, -0.0], [0.0, 0.0, 8.064634], [0.0, 0.0, 16.129268], [2.762, 2.762, 8.064634], [2.762, 2.762, 16.129268], [0.0, 0.0, 4.032317], [0.0, 0.0, 12.096951], [0.0, 0.0, 20.161585], [2.762, 2.762, 4.032317], [2.762, 2.762, 12.096951], [2.762, 2.762, 20.161585], [2.762119, 2.6e-05, 2.016159], [2.762119, 2.6e-05, 10.080793], [2.762119, 2.6e-05, 18.145427], [5.523881, 2.762026, 2.016159], [5.523881, 2.762026, 10.080793], [5.523881, 2.762026, 18.145427], [2.761881, 5.523974, 6.048476], [2.761881, 5.523974, 14.11311], [0.000119, 2.761974, 6.048476], [0.000119, 2.761974, 14.11311], [0.000119, 2.761974, 22.177744], [1.083969, 1.679674, 23.623263], [1.083969, 1.679674, 31.601088], [1.083969, 1.679674, 39.578913], [3.845969, 1.082326, 24.721137], [3.845969, 1.082326, 32.698962], [3.845969, 1.082326, 40.676787], [3.845969, 1.082326, 0.548937], [1.678031, 4.441674, 23.623263], [1.678031, 4.441674, 31.601088], [1.678031, 4.441674, 39.578913], [4.440031, 3.844326, 24.721137], [4.440031, 3.844326, 32.698962], [4.440031, 3.844326, 40.676787], [4.440031, 3.844326, 0.548937], [0.709903, 0.29932, 26.166656], [0.709903, 0.29932, 34.144481], [0.709903, 0.29932, 42.122306], [2.052097, 3.06132, 26.166656], [2.052097, 3.06132, 34.144481], [2.052097, 3.06132, 42.122306], [1.083969, 1.679674, 28.710049], [1.083969, 1.679674, 36.687874], [1.083969, 1.679674, 44.665699], [3.845969, 1.082326, 27.612176], [3.845969, 1.082326, 35.590001], [3.845969, 1.082326, 43.567826], [1.678031, 4.441674, 28.710049], [1.678031, 4.441674, 36.687874], [1.678031, 4.441674, 44.665699], [4.440031, 3.844326, 27.612176], [4.440031, 3.844326, 35.590001], [4.440031, 3.844326, 43.567826], [4.814097, 5.22468, 22.177744], [4.814097, 5.22468, 30.155569], [4.814097, 5.22468, 38.133394], [4.814097, 5.22468, 46.111219], [3.471903, 2.46268, 30.155569], [3.471903, 2.46268, 38.133394], [3.471903, 2.46268, 46.111219], [0.0, 0.0, 24.1722], [0.0, 0.0, 32.150025], [0.0, 0.0, 40.12785], [2.762, 2.762, 24.1722], [2.762, 2.762, 32.150025], [2.762, 2.762, 40.12785], [2.762, 2.762, -0.0], [0.0, 0.0, 28.161113], [0.0, 0.0, 36.138938], [0.0, 0.0, 44.116763], [2.762, 2.762, 28.161113], [2.762, 2.762, 36.138938], [2.762, 2.762, 44.116763], [2.865009, 5.215634, 26.166656], [2.865009, 5.215634, 34.144481], [2.865009, 5.215634, 42.122306], [5.420991, 2.453634, 26.166656], [5.420991, 2.453634, 34.144481], [5.420991, 2.453634, 42.122306], [2.658991, 0.308366, 22.177744], [2.658991, 0.308366, 30.155569], [2.658991, 0.308366, 38.133394], [2.658991, 0.308366, 46.111219], [0.103009, 3.070366, 30.155569], [0.103009, 3.070366, 38.133394], [0.103009, 3.070366, 46.111219]]}, "structure_after_relaxing_A": {"symbols": ["O", "O", "O", "O", "O", "O", "O", "O", "O", "O", "O", "O", "O", "O", "O", "O", "O", "O", "O", "O", "O", "O", "O", "O", "O", "O", "O", "O", "O", "O", "O", "O", "O", "Nb", "Nb", "Nb", "Nb", "Nb", "Nb", "Nb", "Nb", "Nb", "Nb", "Nb", "K", "K", "K", "K", "K", "K", "K", "K", "K", "K", "K", "O", "O", "O", "O", "O", "O", "O", "O", "O", "O", "O", "O", "O", "O", "O", "O", "O", "O", "O", "O", "O", "O", "O", "O", "O", "O", "O", "O", "O", "O", "O", "O", "O", "O", "O", "O", "O", "O", "O", "Sc", "Sc", "Sc", "Sc", "Sc", "Sc", "Sc", "Sc", "Sc", "Sc", "Sc", "Sc", "Sc", "Y", "Y", "Y", "Y", "Y", "Y", "Y", "Y", "Y", "Y", "Y", "Y", "Y"], "cell": [[5.524, 0.0, 0.0], [0.0, 5.524, 0.0], [0.0, 0.0, 48.105675]], "positions": [[1.093705, 1.536144, 47.571135], [1.378053, 1.383935, 8.0637], [1.37885, 1.386501, 16.098167], [4.140053, 1.378065, 8.065568], [4.144422, 1.399193, 16.162702], [1.572801, 4.392783, 47.546384], [1.383947, 4.145935, 8.0637], [1.372035, 4.146294, 16.09013], [4.145947, 4.140065, 8.065568], [4.126015, 4.15968, 16.146613], [0.12247, 0.006878, 1.94013], [0.001094, 0.00026, 10.080793], [0.083378, -0.00662, 18.141336], [2.683128, 2.763396, 2.076514], [2.760906, 2.76226, 10.080793], [2.651846, 2.800746, 18.150967], [1.377904, 1.36501, 4.074549], [1.378053, 1.383935, 12.097885], [1.275146, 1.498037, 20.338056], [4.162505, 1.372323, 4.004436], [4.140053, 1.378065, 12.096017], [3.956281, 1.207003, 19.998489], [1.371865, 4.13696, 4.072932], [1.383947, 4.145935, 12.097885], [1.645429, 4.41874, 20.502542], [4.142956, 4.157165, 4.004273], [4.145947, 4.140065, 12.096017], [4.369859, 3.955045, 19.996056], [5.509116, 5.516583, 6.042258], [5.522906, 5.52374, 14.11311], [2.778084, 2.758072, 6.078965], [2.763094, 2.76174, 14.11311], [3.082941, 2.598542, 22.03523], [-0.095885, 0.002911, 0.023351], [0.0, 0.0, 8.064634], [-0.000379, -0.013672, 16.134424], [2.762, 2.762, 8.064634], [2.749668, 2.753733, 16.117813], [0.021918, -0.04088, 4.097076], [0.0, 0.0, 12.096951], [-0.066363, 0.105324, 20.186264], [2.774839, 2.719078, 3.974377], [2.762, 2.762, 12.096951], [2.79865, 2.906084, 20.168029], [2.756482, -0.048556, 2.078083], [2.762119, 2.6e-05, 10.080793], [2.741621, 0.019816, 18.08999], [5.538375, 2.714163, 2.074668], [5.523881, 2.762026, 10.080793], [5.519811, 2.744284, 18.077714], [2.767994, 5.513751, 6.059412], [2.761881, 5.523974, 14.11311], [0.003436, 2.749613, 6.059638], [0.000119, 2.761974, 14.11311], [0.056689, 2.937473, 22.229794], [1.342258, 1.508291, 23.73061], [1.083969, 1.679674, 31.601088], [1.083399, 1.681972, 39.57158], [4.001456, 1.118148, 24.610822], [3.845969, 1.082326, 32.698962], [3.848347, 1.093118, 40.669815], [3.826139, 0.980003, 0.042351], [1.906292, 4.520169, 23.751619], [1.678031, 4.441674, 31.601088], [1.673144, 4.443827, 39.571074], [4.492823, 3.871554, 24.770138], [4.440031, 3.844326, 32.698962], [4.429275, 3.857736, 40.67578], [4.556861, 3.79894, 0.039843], [0.755274, 0.27505, 26.195925], [0.709903, 0.29932, 34.144481], [0.718624, 0.312459, 42.096189], [2.089156, 3.065283, 26.176251], [2.052097, 3.06132, 34.144481], [2.036717, 3.071505, 42.096013], [1.111961, 1.670872, 28.710704], [1.083969, 1.679674, 36.687874], [1.070592, 1.689132, 44.649424], [3.887453, 1.097637, 27.553044], [3.845969, 1.082326, 35.590001], [3.843499, 1.084863, 43.552611], [1.678883, 4.41964, 28.745285], [1.678031, 4.441674, 36.687874], [1.692993, 4.461736, 44.627006], [4.469908, 3.838708, 27.630004], [4.440031, 3.844326, 35.590001], [4.446106, 3.841214, 43.571187], [5.021998, 5.521569, 22.083417], [4.815536, 5.227937, 30.158009], [4.814097, 5.22468, 38.133394], [4.891592, 5.288555, 46.049432], [3.485492, 2.454499, 30.156316], [3.471903, 2.46268, 38.133394], [3.383758, 2.513013, 46.041213], [0.14457, -0.051399, 24.22031], [0.0, 0.0, 32.150025], [-0.001598, 0.005861, 40.113227], [2.785151, 2.771196, 24.232599], [2.762, 2.762, 32.150025], [2.757545, 2.767222, 40.114411], [2.800531, 2.801723, -0.049303], [0.023704, -0.006542, 28.164823], [0.0, 0.0, 36.138938], [0.02509, 0.00629, 44.067018], [2.788487, 2.770376, 28.164914], [2.762, 2.762, 36.138938], [2.730143, 2.766691, 44.072949], [2.933899, 5.236613, 26.079561], [2.865009, 5.215634, 34.144481], [2.868656, 5.219921, 42.107491], [5.453252, 2.441072, 26.184413], [5.420991, 2.453634, 34.144481], [5.40695, 2.458537, 42.106305], [2.720118, 0.349765, 22.282409], [2.660295, 0.3059, 30.162865], [2.658991, 0.308366, 38.133394], [2.676809, 0.319295, 46.08603], [0.116837, 3.071903, 30.1451], [0.103009, 3.070366, 38.133394], [0.03985, 3.072592, 46.085962]]}}, "run_times": ["r²SCAN relaxation of a strained layer in the DFT code, 4 runs (20 atoms): 18 to 98 s each on 16 vCPUs (AMD EPYC, Intel Xeon).", "r²SCAN bands and permittivity of a strained layer in the DFT code, 2 runs (20 atoms): 51 to 104 s each on 16 vCPUs (AMD EPYC, Intel Xeon).", "r²SCAN, HSE06, dielectric-dependent hybrid and spin–orbit levels of a strained layer in the DFT code, 2 runs (20 atoms): 94 to 104 s each on 16 vCPUs (AMD EPYC).", "r²SCAN relaxation of the superlattice (120 atoms): 288 s on 16 vCPUs (Intel Xeon)."]}